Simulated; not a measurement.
{"material": "Pnma SrRuO₃(010) on P6/mmm YSi₂(10-10)", "family": "joints between two conductors", "design": {"substrate": "YSi2 P6/mmm", "film": "SrRuO3", "fit": 1}, "method": "One abrupt interface between two stoichiometric slabs in vacuum, at 0 K, with the film strained to the substrate. Each crystal was relaxed beforehand in r²SCAN+rVV10 in VASP. The learned potential PET-MAD ranked its faces and endings, and with D3 chose the arrangement, and but for a ferromagnet set the film's thinning and inner displacements and each slab's far face, which DFT holds as they are. r²SCAN+rVV10 in our DFT code (PAW, 480 eV, dipole correction) relaxed up to 6 Å on each side of the interface, and the same atoms of each slab alone, for up to three pairs of endings. The values are those of the pair with the highest work of separation less what its two cuts cost in the potential.", "check_against_measurements": {"summary": "The works were compared with published values for 30 pairs. The 6 pairs of solid elements, whose values rest on estimated surface energies, were 0.27 J/m² off (root mean square), but the 24 of a metal on a carbide, nitride or boride, mostly measured as liquid drops and then raised by 28% (the median by which the solid metals' calculated surface energies exceed their liquids' measured surface tensions), were 1.3 J/m² too high on average, and their differences hardly beat predicting none (1.15 against 1.26 J/m²). The work functions of 41 faces, nearly all of elements, were 0.31 eV off, and 0.11 eV too low on average. Works between other compounds, and the distance, are unchecked. About a fifth of the library was added after this comparison: most of its magnets, ordered alloys and semimetals, every crystal of over 24 atoms, and those with Pr, Nd or a noble gas.", "properties": {"work of separation": {"bar": "missed, with an error in a change of 1.18 J/m², against a bar of 0.45 and 1.44 for predicting no change", "least_change_taken_as_resolved": "1.45 J/m²"}, "contact potential": {"bar": "missed, with an error in a change of 0.41 eV, against a bar of 0.30 and 0.82 for predicting no change", "least_change_taken_as_resolved": "0.45 eV"}}}, "warnings": ["Nothing tests whether the two crystals would react, or whether this interface could be grown. Other faces, endings or oxygen contents can give very different values."], "substrate": {"formula": "YSi2", "space_group": "P6/mmm", "lattice_lengths_A": [4.067, 4.067, 3.975], "face": "(10-10)", "cells_in_the_ending": 1, "outer_planes_before_relaxing": "Si, Y at 1.2 Å, Si at 2.3 Å", "bare_work_function_eV": 4.57}, "film": {"formula": "SrRuO3", "space_group": "Pnma", "lattice_lengths_A": [5.531, 7.848, 5.568], "face": "(010)", "cells_in_the_ending": 1, "outer_planes_before_relaxing": "Ru₂O₂, O₂ at 0.5 Å, Sr₂O₂ at 2.2 Å", "bare_work_function_eV": 4.94}, "fit": "1 cell of SrRuO₃(010) on 2 of YSi₂(10-10), with [001] along [1-213], in 32.3 Å² and 54 atoms; the film is strained by +3.7% and +1.2% in the plane and −2.7% along its normal", "values": {"work_of_separation_J_per_m2": 3.3, "shortest_distance_across_A": 1.66, "contact_potential_eV": 0.37}, "standard_errors": {}, "definitions": {"work_of_separation_J_per_m2": "The energy to part the interface into two relaxed slabs, with the film still strained.", "shortest_distance_across_A": "The shortest distance between an atom of the substrate and one of the film.", "contact_potential_eV": "The film's work function less the substrate's, on the bare faces that join."}, "search": ["the learned potential PET-MAD, with D3's dispersion, relaxed 32 placings of 2 pairs of endings, and has a work of separation of 3.24 J/m² for this one", "YSi₂ ends, before relaxing and in one cell of its face, in Si, Y at 1.2 Å, Si at 2.3 Å", "SrRuO₃ ends, before relaxing and in one cell of its face, in Ru₂O₂, O₂ at 0.5 Å, Sr₂O₂ at 2.2 Å", "in the search, ferromagnetic SrRuO₃ kept its bulk's structure throughout"], "other_endings": [], "bonding": "shortest distance across 1.66 Å (O–Si, the film's atom first); contacts within 1.17 times their covalent radii and 0.7 Å of both atoms' shortest: O–Si 6.2 per nm² at 1.66–1.76 Å, O–Y 6.2 per nm² at 2.16–2.23 Å, Ru–Si 6.2 per nm² at 2.37–2.39 Å, Ru–Y 3.1 per nm² at 2.85 Å", "structure": {"cell_A": [[3.975, 4.067, 0.0], [-3.975, 4.067, 0.0], [0.0, 0.0, 38.4]], "symbols": "Si Y Si Si Y Si Si Y Si Si Y Si Si Y Si Si Y Si Si Y Si Si Y Si Sr Sr O O O O Ru Ru O O Sr Sr O O O O Ru Ru O O Sr Sr O O O O Ru Ru O O", "substrate_atoms": 24, "positions_from_the_learned_potential_A": [[1.99, 4.06, 7.25], [0.0, 2.03, 8.34], [-1.99, 4.06, 9.53], [-1.99, 6.1, 10.73], [-0.0, 8.13, 11.93], [1.99, 2.03, 13.05], [1.99, 4.07, 14.22], [-0.01, 2.05, 15.36], [-2.02, 4.08, 16.55], [1.95, 2.05, 17.65], [-0.02, 0.64, 19.45], [2.08, 2.76, 19.83], [-1.99, 4.06, 7.25], [0.0, 6.1, 8.34], [1.99, 4.06, 9.53], [1.99, 6.1, 10.73], [-0.0, 4.07, 11.93], [-1.99, 2.03, 13.05], [-1.99, 4.07, 14.22], [-0.0, 6.09, 15.36], [2.02, 4.13, 16.58], [-1.99, 2.1, 17.75], [-0.0, 4.54, 19.22], [-2.05, 2.71, 20.11], [-2.19, 4.61, 31.15], [1.81, 4.64, 31.15], [0.14, 2.71, 31.15], [-0.3, 6.33, 31.15], [-0.33, 0.47, 29.46], [-2.09, 2.74, 29.46], [-0.1, 6.57, 29.24], [-0.1, 2.5, 29.24], [0.13, 4.53, 29.02], [1.89, 2.27, 29.02], [-1.98, 4.46, 27.33], [1.96, 4.43, 27.33], [-0.33, 2.29, 27.33], [0.11, 6.81, 27.33], [1.89, 2.27, 25.64], [0.13, 4.53, 25.64], [-0.1, 2.5, 25.42], [-0.1, 6.57, 25.42], [-2.09, 2.74, 25.2], [-0.33, 0.47, 25.2], [-2.19, 4.61, 23.51], [1.81, 4.64, 23.51], [0.14, 2.71, 23.51], [-0.3, 6.33, 23.51], [-0.33, 0.47, 21.82], [-2.09, 2.74, 21.82], [-0.1, 6.57, 21.6], [-0.1, 2.5, 21.6], [0.13, 4.53, 21.38], [1.89, 2.27, 21.38]], "relaxed_positions_A": [[1.99, 4.06, 7.25], [0.0, 2.03, 8.34], [-1.99, 4.06, 9.53], [-1.99, 6.1, 10.73], [-0.0, 8.13, 11.93], [1.99, 2.03, 13.05], [1.99, 4.07, 14.22], [-0.01, 2.08, 15.38], [-2.01, 4.14, 16.53], [1.95, 2.1, 17.67], [-0.11, 0.54, 19.34], [1.97, 2.68, 19.94], [-1.99, 4.06, 7.25], [0.0, 6.1, 8.34], [1.99, 4.06, 9.53], [1.99, 6.1, 10.73], [-0.0, 4.07, 11.93], [-1.99, 2.03, 13.05], [-1.99, 4.07, 14.22], [0.0, 6.14, 15.38], [2.0, 4.17, 16.57], [-2.0, 2.17, 17.73], [0.03, 4.53, 19.16], [-2.05, 2.81, 20.11], [-2.19, 4.62, 31.14], [1.81, 4.65, 31.14], [0.13, 2.72, 31.14], [-0.31, 6.34, 31.14], [-0.33, 0.48, 29.45], [-2.09, 2.75, 29.45], [-0.1, 6.58, 29.23], [-0.1, 2.51, 29.23], [0.13, 4.54, 29.01], [1.89, 2.27, 29.01], [-1.99, 4.47, 27.32], [1.96, 4.44, 27.32], [-0.34, 2.3, 27.32], [0.1, 6.82, 27.32], [1.9, 2.33, 25.68], [0.05, 4.53, 25.61], [-0.09, 2.5, 25.38], [-0.09, 6.57, 25.37], [-2.08, 2.66, 25.15], [-0.26, 0.47, 25.19], [-2.18, 4.65, 23.57], [1.83, 4.64, 23.43], [0.26, 2.66, 23.46], [-0.33, 6.33, 23.46], [-0.46, 0.48, 21.55], [-2.06, 2.91, 21.87], [-0.05, 6.53, 21.41], [-0.09, 2.51, 21.41], [0.41, 4.54, 21.29], [1.91, 1.8, 21.34]], "largest_force_eV_per_A": 0.068}, "run_times": ["structure search with the learned potential PET-MAD and D3 (54 atoms): 127 s on 16 vCPUs (AMD EPYC).", "r²SCAN+rVV10 relaxation of a slab in our DFT code, 3 runs (24 to 54 atoms): 23 to 762 s each on 16 vCPUs (Intel Xeon).", "r²SCAN+rVV10 single point of a slab in our DFT code, 3 runs (24 to 54 atoms): 10 to 245 s each on 16 vCPUs (AMD EPYC, Intel Xeon)."]}